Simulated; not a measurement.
{"formula": "Zr4FeAu", "space_group": "P4/mcc", "property": "electric field gradients and quadrupole couplings", "method": {"name": "r²SCAN", "program": "dft", "known_error": "These runs use the DFT code's usual PAW data, as the ground state did."}, "notes": ["The gradients are for atoms at rest. Vzz is the tensor's principal value of largest size. A coupling is the size of eQVzz/h, for the isotope's tabulated quadrupole moment Q (Stone, IAEA, INDC(NDS)-0833, 2021).", "Spin–orbit coupling is left out, which can move the gradients at and beside Au. In our tests it moved some heavy elements' by next to nothing, and Bi's in Bi₂Se₃ by over half.", "The gradients are those of the magnetic state, whose order, uneven filling of the orbitals or slight distortion can give a site a gradient or an asymmetry that the structure's symmetry forbids. Where it makes a site's atoms differ, the largest is given. An NQR line leaves out the hyperfine field of that order, which would split it.", "The remaining notes are on the crystal's structure and ground state.", "r²SCAN puts the magnetic metals Cr, Fe and Co too low in energy beside many of their compounds, so one that has been made can seem unstable, most of all where that element is among its competing phases.", "r²SCAN can give a metal moments that are too large, or that the real one lacks, and can choose the wrong order."], "caution": "Some of these results are doubtful; see the notes after them.", "values": {"sites": {"Zr": {"Vzz_1e21_V_per_m2": 7.72, "asymmetry": 0.42, "isotope": "91Zr", "quadrupole_coupling_size_MHz": 32.8, "highest_NQR_line_MHz": 9.54}, "Fe": {"Vzz_1e21_V_per_m2": -3.39, "asymmetry": 0.0}, "Au": {"Vzz_1e21_V_per_m2": 2.51, "asymmetry": 0.0, "Vzz_axis": "along c (towards a neighbouring Au)", "isotope": "197Au", "quadrupole_coupling_size_MHz": 33.2, "highest_NQR_line_MHz": 16.6}}}, "structure": {"cell": {"a": 6.512, "c": 5.717}, "sites": [["Zr", "8m", 0.1526, 0.3148, 0], ["Fe", "2a", 0, 0, 0.25], ["Au", "2c", 0.5, 0.5, 0.25]], "relaxed_in": "r²SCAN", "starting_structure": "a calculated one from the Alexandria database"}, "ground_state": {"method": "r²SCAN", "program": "dft", "energy_above_hull_meV_per_atom": 94, "magnetic_order": "antiferromagnetic"}, "notes_on_the_results": {"notes": ["By Löwdin's projections in the DFT code, Au's d orbitals hold 9.53 electrons, and dxy + dx²−y² − (dxz + dyz)/2 − dz² is −0.01, with z along the axis of Vzz. These counts move charge from anions to cations, so they compare only between sites with like neighbours, and to about 0.03 electron. A positive imbalance makes Vzz more positive, but uneven p orbitals, which aren't counted, often outweigh it.", "The gradient at Au is less sure than the known error says. Those of linear gold(I) were 11 to 38% too small, and those of square-planar gold(III) up to 1.9 mm/s off, most of all where the measured one is near zero.", "At Zr and Fe, a coarser mesh of k-points may change the gradient by up to a quarter, or by 0.04 × 10²¹ V/m² where it is small."]}, "run_times": {"this_property": ["r²SCAN single point with electric field gradients (24 atoms, 384 k-points, spin-polarised): 2.3 min on 16 vCPUs (Intel Xeon).", "r²SCAN single point with electric field gradients on a coarser k-mesh as a check (24 atoms, 180 k-points, spin-polarised): 3.4 min on 16 vCPUs (Intel Xeon).", "r²SCAN single point (24 atoms, 180 k-points, spin-polarised): 95 s on 16 vCPUs (AMD EPYC).", "Together these used 1.9 vCPU-hours."]}}